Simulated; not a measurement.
{"formula": "AlTaO4", "space_group": "Cmmm", "property": "band gap", "method": {"name": "HSE06, without phonons or spin–orbit coupling, but for the values that name the coupling", "program": "dft", "known_error": "In our tests on 25 oxides of early transition metals to which it gave 2 to 4 eV, HSE06 missed the measured gap, mostly an edge of absorption, by 0.4 eV on average, and was usually too wide."}, "notes": ["The change that spin–orbit coupling makes to the gap is from HSE06 made self-consistent with it."], "values": {"band_gap_eV": 3.49, "gap_type": "direct", "valence_top_at": "Γ", "conduction_bottom_at": "Γ", "least_direct_gap_eV": 3.49, "band_gap_with_spin_orbit_eV": 3.5, "least_direct_gap_with_spin_orbit_eV": 3.5}, "structure": {"cell": {"a": 6.38, "b": 6.497, "c": 2.987}, "sites": [["Al", "2a", 0, 0, 0], ["Ta", "2c", 0.5, 0, 0.5], ["O", "4h", 0.1917, 0, 0.5], ["O", "4i", 0, 0.2987, 0]], "relaxed_in": "r²SCAN", "starting_structure": "a calculated one from the Alexandria database"}, "ground_state": {"method": "r²SCAN", "program": "dft", "energy_above_hull_meV_per_atom": 57, "band_gap_eV": 2.41, "band_gap_with_spin_orbit_eV": 2.41, "magnetic_order": "none"}, "notes_on_the_results": {"notes": ["The remaining notes are on the crystal's structure and ground state.", "The crystal lies 57 meV per atom above another structure of this formula, a measured one (COD 9004254) in space group Pbcn."]}, "run_times": {"this_property": ["HSE06 single point with band energies (6 atoms, 200 k-points, bands at 2 k-points): 10 s on 16 vCPUs (AMD EPYC).", "HSE06 single point (6 atoms, 54 k-points): 5 s on 16 vCPUs (AMD EPYC).", "HSE06+SOC single point (6 atoms, 54 k-points): 9 s on 16 vCPUs (AMD EPYC).", "Together these used 6.4 vCPU-minutes."]}}